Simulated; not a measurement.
{"formula": "BeTe", "space_group": "F-43m", "property": "the electronic and static permittivities, Born charges and optical vibrations at Γ", "method": {"name": "the dielectric response, starting from the crystal as relaxed in PBE0", "program": "our DFT code", "run_in": "PBE0", "by_quantity": ["birefringence: PBE0, of the electrons alone, at long wavelengths; in size", "refractive index: PBE0, of the electrons alone, at long wavelengths"], "in_general": "Perturbation theory gives the electronic permittivity and, except in most magnets, the Born charges. Where it can't take the ground state's functional, another stands in. Harmonic vibrations give the ions' part. Against measurements, r²SCAN's electronic permittivity was typically 5% off (HSE06's 2%), at worst 31% high or 66% low, and the top frequency 3%. Across 120 crystals, r²SCAN's static permittivity was typically 4% off below 20, and 21% above. Our DFT code gives the electrons' response and force constants. A repeat uses VASP. Our own scripts take slopes where runs give only forces or Berry phases, impose symmetry and sum rules, find the modes, and apply Gonze and Lee's formulas.", "caveats": ["Our DFT code calculated the response to a field and the vibrations at Γ by perturbation theory in PBE0, for the relaxed crystal. The field's k-mesh was a little too coarse. So the response is corrected by two thirds of the change that r²SCAN shows from that mesh to a converged one, since HSE06's electronic permittivity changed by about that share in our tests."]}, "structure": {"cell": {"a": 5.634}, "sites": [["Be", "4a", 0, 0, 0], ["Te", "4c", 0.25, 0.25, 0.25]], "relaxed_in": "PBE0", "starting_structure": "a calculated one from the Materials Project"}, "values": {"electronic_permittivity": 6.73, "static_permittivity": 7.9, "refractive_index": 2.595, "birefringence": 0, "lowest_optical_vibration_at_Γ_in_cm⁻¹": 472, "highest_vibration_at_Γ_without_the_longitudinal_shift_in_cm⁻¹": 472, "highest_vibration_at_Γ_with_the_longitudinal_shift_in_cm⁻¹": 511}, "notes_on_the_results": {"notes": ["Our DFT code calculated the response to a field and the vibrations at Γ by perturbation theory in PBE0, for the relaxed crystal. The field's k-mesh was a little too coarse. So the response is corrected by two thirds of the change that r²SCAN shows from that mesh to a converged one, since HSE06's electronic permittivity changed by about that share in our tests. Uncorrected, its mean is 6.62.", "Electronic permittivity ε∞, with the ions held: 6.73. Well below the gap and above the vibrations, the mean gives a refractive index of 2.595.", "Born charges in e, as means over directions: Be +1.40, Te −1.40.", "Static permittivity, with the ions free and the cell held: 7.89. The ions' part comes from the vibration at 472 cm⁻¹, whose kinetic energy is 93% Be.", "Optical vibrations at Γ, without the longitudinal shift, in cm⁻¹: 472* (×3). Those marked * are infrared-active. With the field that a long polar wave brings, the highest frequency in any direction is 511 cm⁻¹."]}, "run_times": {"this_calculation": ["Our DFT code, PBE0 DFPT Γ-point phonons with their ground state (2 atoms, 6×6×6 k-mesh): 19 s on 16 vCPUs (Intel Xeon).", "Our DFT code, PBE0 single point (2 atoms, 4×4×4 k-mesh): 3 s on 16 vCPUs (Intel Xeon).", "Our DFT code, PBE0 DFPT permittivity and Born charges with their ground state, 2 runs (2 atoms): 6 s (4×4×4 k-mesh) and 15 s (6×6×6 k-mesh) on 16 vCPUs (Intel Xeon).", "Our DFT code, r²SCAN DFPT permittivity and Born charges with their ground state, 2 runs (2 atoms, 6×6×6 k-mesh): 4 s and 34 s (6×6×6 k-mesh for the field's response in a reduced basis) on 4 vCPUs (Intel Xeon).", "Together these used 14 vCPU-minutes."]}}